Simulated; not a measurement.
{"formula": "NH4FeCl4", "space_group": "I4_1/a", "property": "refractive index and optical absorption", "method": {"name": "r²SCAN+U+rVV10 by independent particles, moved to HSE06's gap, without excitons, local fields, phonons or spin–orbit coupling", "program": "dft", "known_error": "We have no test on magnets, and in our tests on 54 other crystals with direct gaps over 1.2 eV, it missed the refractive index measured below the gap by 3% on average."}, "notes": ["In a magnet one shift for all transitions is crude, and those within an ion's own shell, which colour many such crystals, are missing.", "The onsets share the error of HSE06's gap. In our tests on 44 magnetic insulators of 3d metals, HSE06 missed the measured gap, mostly an edge of absorption, by 0.7 eV on average, and was usually too wide.", "The remaining notes are on the crystal's structure and ground state.", "In our tests on five chlorides and bromides, the gap in r²SCAN with a U was up to 1.5 eV too narrow.", "r²SCAN+U+rVV10 can choose the wrong magnetic order, or give one to a crystal that really has none."], "caution": "Some of these results are doubtful; see the notes after them.", "values": {"refractive_index_at_long_wavelengths": 1.73, "electronic_permittivity": 3.0, "refractive_index_at_589_nm": 1.79, "birefringence_at_long_wavelengths": 0.003, "birefringence_at_589_nm": 0.002, "abbe_number": 16, "onset_of_direct_absorption_at_1_per_μm_eV": 3.72, "onset_above_band_gap_eV": 0.08, "onset_of_direct_absorption_at_10_per_μm_eV": 3.82, "direct_absorption_at_589_nm_per_μm": 0, "efficiency_of_an_ideal_solar_cell_0.5_μm_thick_by_direct_absorption_percent": 0.5}, "structure": {"origin_choice": 2, "cell": {"a": 6.77, "c": 15.27}, "sites": [["N", "4a", 0, 0.25, 0.125], ["H", "16f", 0.0349, 0.1319, 0.1641], ["Fe", "4b", 0, 0.25, 0.625], ["Cl", "16f", 0.1401, 0.485, 0.7045]], "relaxed_in": "r²SCAN+U+rVV10 (U = 2.5 eV on Fe)", "starting_structure": "a calculated one, made by putting other elements into a structure from the Materials Project or the Crystallography Open Database and relaxing it with the learned potential PET-OMat"}, "ground_state": {"method": "r²SCAN+U+rVV10", "program": "dft", "energy_above_hull_meV_per_atom": 0, "magnetic_order": "antiferromagnetic"}, "notes_on_the_results": {"notes": ["Every transition is moved up by 0.90 eV, which makes the least direct gap 3.64 eV, as in HSE06. That is also its band gap.", "The transition across r²SCAN+U+rVV10's least direct gap is weak: its Kane energy 2|p|²/m is 0.03 eV, as a mean over polarisations (0.00 across c and 0.08 along c). That is summed over the 2 transitions within about 0.03 eV of the lowest. The first transition at that point whose mean Kane energy is 1 eV or more lies 2.44 eV higher.", "The polarisations' onsets lie close together: their spread, from where one reaches 1 per μm to where all do, is 0.07 eV.", "Up to 11 eV, the mean ε₂, smoothed by 0.1 eV, has peaks of 3.3 at 4.0 eV, 2.1 at 6.1 eV, 2.3 at 6.9 eV and 3.5 at 10.0 eV.", "The order of its spins splits polarisations that the given structure makes alike, so the spread of the onsets is unsure, and the birefringence may owe something to that order."]}, "run_times": {"this_property": ["HSE06 single point with band energies (40 atoms, 12 k-points, bands at 6 k-points, spin-polarised): 90 s on 32 vCPUs (Intel Xeon).", "r²SCAN+U+rVV10 single point with independent-particle optics (40 atoms, 64 k-points, 265 bands, k·p interpolation between the k-points, spin-polarised): 3.8 min on 16 vCPUs (Intel Xeon).", "r²SCAN+U+rVV10 single point with independent-particle optics (40 atoms, 64 k-points, 1 k-point for the optics, 88 empty bands, spin-polarised): 3.0 min on 16 vCPUs (Intel Xeon).", "Together these used 2.6 vCPU-hours."]}}